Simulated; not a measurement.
{"formula": "BaMgO2", "space_group": "P4/nmm", "property": "Bader charges", "method": {"name": "r²SCAN, with Bader's analysis of the density", "program": "our DFT code", "known_error": "In our tests on over 100 crystals, our DFT code's and VASP's mean charges of an element differed by 0.01 e in the median, and by about 0.3 e at most, in perchlorates, where our DFT code's match a calculation with all the electrons."}, "notes": ["Sites are numbered by element in the order of the structure's list, and are given only where an element's atoms differ by 0.05 e or more.", "A Bader charge is not an oxidation state: in a salt it's usually smaller, and in an alloy it also counts how the atoms share the space.", "Our own script averages the atoms' charges, and gives any maximum of the density on a bond between two like atoms of a non-metal or metalloid to those atoms.", "The remaining notes are on the crystal's structure and ground state.", "The gap in r²SCAN is typically 20 to 30% too narrow, by our tests."], "structure": {"origin_choice": 2, "cell": {"a": 3.935, "c": 7.8}, "sites": [["Ba", "2c", 0.25, 0.25, 0.3226], ["Mg", "2c", 0.25, 0.25, 0.9211], ["O", "2a", 0.75, 0.25, 0], ["O", "2c", 0.25, 0.25, 0.661]], "relaxed_in": "r²SCAN", "starting_structure": "a calculated one from the Alexandria database"}, "values": {"mean_charges_e": {"Ba": 1.48, "Mg": 1.73, "O": -1.61}, "charges_of_unlike_sites_e": {"O1": -1.68, "O2": -1.54}, "mean_basin_volumes_Å3": {"Ba": 23.6, "Mg": 4.7, "O": 16.0}}, "ground_state": {"method": "r²SCAN", "program": "our DFT code", "energy_above_hull_meV_per_atom": 35, "magnetic_order": "none"}, "run_times": {"this_property": ["Our DFT code, r²SCAN single point with Bader charges (8 atoms, 294 k-points): 4 s on 4 vCPUs (AMD EPYC)."]}}